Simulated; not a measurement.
{"formula": "C20H14Br2O2", "space_group": "P-1", "property": "relaxed structure and formation energy", "method": {"name": "r²SCAN+rVV10", "program": "dft", "known_error": "On molecular and organic crystals with hydrogen in our tests, none with a Hubbard U, it put 14 formation energies 0.1 eV per atom below their measured enthalpies, and made volumes 5% too small, on average. Its competing phases and elements may have used any of our builds. Put on one zero, their energies agreed within 0.13 meV per atom in nine of ten, but about one magnetic run in fifty ended in another state."}, "notes": ["The hull is built from a list of measured and predicted phases of these elements, in the same method. Most of those were relaxed by a learned potential and then loosely by DFT, which in a few left the potential's cell as it was.", "The formation energy leaves out zero-point energy, which matters with so much hydrogen.", "The cohesive energy is relative to free atoms, and not to free molecules.", "An organic compound can lie far above the hull and still keep, since its bonds change only over high barriers.", "The groups are judged by their atoms' distances, and leave out bonds to metals.", "A label such as C1 counts that element's sites, in the structure's order.", "The formation energy is relative to graphite, H₂ molecules, O₂ molecules and solid Br₂.", "Our list of phases has no other structure of this formula, so none was compared.", "In a crystal of molecules, the gap in r²SCAN+rVV10 was typically 35 to 45% narrower than by G₀W₀ in our tests."], "structure": {"cell": {"a": 6.925, "b": 10.999, "c": 10.963, "alpha": 75.78, "beta": 90.05, "gamma": 84.87}, "sites": [["C", "2i", -0.0009, 0.0402, 0.195], ["C", "2i", 0.0385, 0.1185, 0.0801], ["C", "2i", 0.0705, 0.4293, 0.6933], ["C", "2i", 0.0982, 0.4899, 0.7878], ["C", "2i", 0.1268, 0.8958, 0.3976], ["C", "2i", 0.1519, 0.9689, 0.271], ["C", "2i", 0.2183, 0.3075, 0.5463], ["C", "2i", 0.2292, 0.3636, 0.6518], ["C", "2i", 0.2269, 0.1295, 0.0379], ["C", "2i", 0.2795, 0.4875, 0.843], ["C", "2i", 0.2741, 0.8184, 0.4605], ["C", "2i", 0.2799, 0.7465, 0.5947], ["C", "2i", 0.341, 0.9766, 0.2262], ["C", "2i", 0.368, 0.2327, 0.5205], ["C", "2i", 0.379, 0.0578, 0.1123], ["C", "2i", 0.3817, 0.1732, 0.4124], ["C", "2i", 0.4116, 0.3586, 0.7097], ["C", "2i", 0.4372, 0.4211, 0.8033], ["C", "2i", 0.441, 0.788, 0.669], ["C", "2i", 0.4577, 0.799, 0.3918], ["H", "2i", -0.0111, 0.9083, 0.4422], ["H", "2i", 0.0719, 0.5677, 0.3493], ["H", "2i", 0.0881, 0.3293, 0.4868], ["H", "2i", 0.1482, 0.9672, 0.7726], ["H", "2i", 0.1397, 0.7577, 0.6383], ["H", "2i", 0.255, 0.1925, 0.9482], ["H", "2i", 0.2482, 0.1961, 0.3553], ["H", "2i", 0.2974, 0.5382, 0.9147], ["H", "2i", 0.3116, 0.646, 0.5989], ["H", "2i", 0.3833, 0.8675, 0.7049], ["H", "2i", 0.3972, 0.0706, 0.4496], ["H", "2i", 0.4188, 0.58, 0.1574], ["H", "2i", 0.4864, 0.7108, 0.7501], ["H", "2i", 0.4728, 0.9358, 0.9184], ["O", "2i", 0.4282, 0.7011, 0.3298], ["O", "2i", 0.4958, 0.9099, 0.2973], ["Br", "2i", 0.1139, 0.4137, 0.1614], ["Br", "2i", 0.1693, 0.7843, 0.0224]], "relaxed_in": "r²SCAN+rVV10", "before_relaxation": {"source": "a measured one from the Crystallography Open Database", "space_group": "P-1", "cell": {"a": 6.963, "b": 11.12, "c": 11.382, "alpha": 75.75, "beta": 89.51, "gamma": 83.99}, "sites": [["C", "2i", 0.0066, 0.0424, 0.1962], ["C", "2i", 0.0477, 0.1162, 0.0848], ["C", "2i", 0.0718, 0.4282, 0.6946], ["C", "2i", 0.0963, 0.4862, 0.7859], ["C", "2i", 0.1304, 0.8978, 0.3937], ["C", "2i", 0.1559, 0.9704, 0.272], ["C", "2i", 0.2225, 0.3082, 0.5507], ["C", "2i", 0.2294, 0.3624, 0.6541], ["C", "2i", 0.233, 0.1243, 0.0456], ["C", "2i", 0.2732, 0.4794, 0.8395], ["C", "2i", 0.2727, 0.8194, 0.4548], ["C", "2i", 0.2751, 0.7489, 0.5839], ["C", "2i", 0.3432, 0.9768, 0.2277], ["C", "2i", 0.3702, 0.2335, 0.5267], ["C", "2i", 0.3831, 0.0541, 0.1174], ["C", "2i", 0.3874, 0.1776, 0.4192], ["C", "2i", 0.4085, 0.3551, 0.7105], ["C", "2i", 0.4317, 0.4131, 0.8026], ["C", "2i", 0.4352, 0.7849, 0.6567], ["C", "2i", 0.4574, 0.8003, 0.3883], ["H", "2i", 0.0114, 0.9062, 0.4302], ["H", "2i", 0.0499, 0.5673, 0.3402], ["H", "2i", 0.113, 0.3263, 0.5006], ["H", "2i", 0.1207, 0.9599, 0.7787], ["H", "2i", 0.151, 0.7659, 0.6192], ["H", "2i", 0.2576, 0.1767, 0.971], ["H", "2i", 0.2718, 0.205, 0.3687], ["H", "2i", 0.2871, 0.5196, 0.9011], ["H", "2i", 0.2956, 0.6602, 0.5888], ["H", "2i", 0.3834, 0.854, 0.6895], ["H", "2i", 0.3966, 0.0874, 0.447], ["H", "2i", 0.4479, 0.5923, 0.1606], ["H", "2i", 0.4752, 0.7149, 0.7244], ["H", "2i", 0.4901, 0.9412, 0.9082], ["O", "2i", 0.4294, 0.7047, 0.328], ["O", "2i", 0.4977, 0.9098, 0.2989], ["Br", "2i", 0.1163, 0.4183, 0.165], ["Br", "2i", 0.1577, 0.7885, 0.0159]]}}, "values": {"formation_energy_eV_per_atom": -0.054, "energy_above_hull_meV_per_atom": 231, "cohesive_energy_eV_per_atom": 5.2, "band_gap_eV": 3.12, "gap_is_direct": false, "least_direct_gap_eV": 3.14, "density_g_per_cm3": 1.84, "volume_Å3_per_atom": 10.6, "magnetic_order": "none", "covalent_groups_of_non_metals_per_formula_unit": {"C20H14Br2O2": 1}, "dimensions_of_bonding": 0, "is_polar": false, "nearest_neighbours_Å": {"C–H": 1.08, "C–C": 1.34, "C–O": 1.36, "C–Br": 1.9}, "neighbours": {"C1, C3, C5, C7, C9, C10, C15 and C18": "1 H at 1.08 to 1.09 Å and 2 C at 1.34 to 1.44 Å (C–C–C 119 to 120°)", "C2 and C4": "2 C at 1.38 to 1.39 Å (122° apart) and 1 Br at 1.90 Å", "C6 and C8": "3 C at 1.40 to 1.44 Å", "C11 and C14": "3 C at 1.34 to 1.50 Å", "C12, C16 and C19": "2 H at 1.09 to 1.10 Å (107° apart) and 2 C at 1.49 to 1.55 Å (C–C–C 111 to 113°)", "C13 and C17": "1 O at 1.36 to 1.37 Å and 2 C at 1.39 to 1.40 Å", "C20": "2 O at 1.44 Å and 2 C at 1.50 Å", "H1, H2, H3, H4, H5, H6, H7, H8, H9, H10, H11, H12, H13 and H14": "1 C at 1.08 to 1.10 Å", "O1 and O2": "2 C at 1.36 to 1.44 Å (117 to 118° apart)", "Br1 and Br2": "1 C at 1.90 Å"}, "lowest_mixture_of_other_formulas": [{"formula": "C", "share_of_atoms": 0.474}, {"formula": "CH4", "space_group": "I-43m", "share_of_atoms": 0.263, "formation_energy_eV_per_atom": -0.258, "structure_is_from": "the Materials Project"}, {"formula": "(H3O)Br", "space_group": "R3m", "share_of_atoms": 0.263, "formation_energy_eV_per_atom": -0.827, "structure_is_from": "the Materials Project"}], "energy_above_that_mixture_meV_per_atom": 231}, "measured": ["Measured at an unlisted temperature: a = 6.963 Å, b = 11.120 Å, c = 11.382 Å, α = 75.75°, β = 89.51° and γ = 83.99° (Corici et al., Photochem. Photobiol. Sci., 2017; COD 1545695). The relaxed volume is 5.1% smaller. In the measured cell, the relaxed fractional coordinates put every atom but H within 0.16 Å of its measured place, and every H within 0.31 Å. A measured place of H is often rough, above all where it was found with X-rays, which hardly see H and put it too near the atom that it is bonded to."], "notes_on_the_results": {"notes": ["DFT reaches this structure both by itself and after a learned potential has taken the relaxation's first steps. No distortion of lower symmetry was looked for, except any that an order of spins or orbitals brings, so the crystal may be unstable against one.", "Its volume ends 5% smaller than in the measured structure from which it began. The calculation leaves out thermal and zero-point expansion.", "The strongest bonds, judged by their lengths, form separate C₂₀H₁₄O₂Br₂ groups, and the shortest contact between those is H–H at 2.10 Å. Between atoms other than H it is C–C at 3.35 Å.", "No moments survive from a start with parallel spins.", "The band gap is indirect, from a point near k = (0.24, 0.59, 0.28) to the zone-boundary point k = (0.5, 0.5, 0). At their nearest, the two edges' k-points lie 0.28 Å⁻¹ apart. The least direct gap lies at the zone-boundary point k = (0.5, 0.5, 0). Here k is in the reciprocal axes of the conventional cell."]}, "run_times": {"relaxation_and_ground_state": ["The learned potential PET-MAD, first guess at the structure, which DFT may not use (76 atoms): 47 s on 4 vCPUs (Intel Xeon).", "r²SCAN+rVV10 single point, 2 runs (76 atoms, 12 k-points, spin-polarised): 13 to 16 s each on 16 vCPUs (AMD EPYC).", "r²SCAN+rVV10 relaxation, 3 runs (76 atoms): from 24 s (54 k-points, 2 steps) to 31 s (12 k-points, 15 steps) on 16 vCPUs (AMD EPYC), summing to 84 s.", "r²SCAN+rVV10 single point with band energies, 3 runs (76 atoms, 18 k-points): from 11 s (bands at 15 k-points) to 56 s (bands at 60 k-points) on 16 vCPUs, summing to 1.9 min.", "Together these used 63 vCPU-minutes."]}}